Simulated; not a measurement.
{"title": "The residual resistivity of NbSi2 (C40) with a long-range order of 0.50", "composition, at.%": {"Nb": 33.3, "Si": 66.7}, "the perfect crystal": "NbSi2 (C40), P6_222 (180)", "series": ["The residual resistivity of NbSi2 (C40) as it loses its order", "The residual resistivity of silicides with a long-range order of about 0.5"], "method": "The Kubo–Greenwood formula, summed by our own script on the levels and velocities of plane-wave PAW DFT in VASP 6.6.1, in r²SCAN, PBEsol and LDA, all on structures that PBEsol relaxed at 400 eV on 2×2×2 k-points. Each method has one self-consistent run on each cell, on 8 other inequivalent k-points, at 400 eV, with a Gaussian smearing of 0.1 eV and the PBE PAW datasets Si and Nb_pv. The runs have no spin, and no moments were tried. A periodic cell conducts perfectly by itself, so each one's conductivity, as a mean over directions, was summed with an added scattering rate η of 0.1 to 0.5 eV (a Lorentzian's half width), and fitted to 1/(ρ + aη) + cη. The result is the cells' mean ρ, and the extrapolation is our own. The atoms are at rest, so it leaves out phonons, as well as grain boundaries, surfaces, spin–orbit coupling and localisation beyond the cell.", "structures found by": "Three supercells of different shapes each had 63 Nb and 126 Si sites. In each, 21 random atoms of each element swapped places. The long-range order is 1 less the shares of each element's sites that hold the other, so that 0 is random. Each cell was shaken and relaxed on the learned potential PET-MAD, and PBEsol then relaxed its atoms and its cell. The disorder is frozen in, and wasn't annealed. We didn't calculate whether the crystal would hold so much, or would hold it in this form, so a real film may instead have other defects, clusters or a second phase.", "our tests": "We compared about 680 of our results with about 3 defects for each 100 sites, in PBEsol, with the dilute limit by another method and program, which they needn't match exactly. In hosts with ample carriers, about 530 defects with no spin gave a median of 0.99 times that limit, with four fifths between 0.78 and 1.22 times, and all between 0.3 and 2.5. Another 70 weak scatterers, whose limit is under 5 µΩ·cm, gave 0.8 to 2.3 times, and 34 that were run with spin 0.2 to 1.9. In semimetals and other hosts with few carriers, 46 gave 0.1 to 3.3 times. That leaves out the cases that we call unresolved and ten whose guests lay in another place, and no larger amount was compared. The functionals share these errors, so their spread is no bound on them.", "lab check": "This method narrowly passed its lab check on crystals. r²SCAN (or PBEsol, for three with moments) was off by a factor of 1.32 on average, where our limit for passing is 1.35, against the measured residual resistivities of 21 crystals with 2 to 26% of vacancies or solutes. It gave 0.6 to 1.3 times the measured value, but 3.5 times for one nitride whose perfect crystal is unstable. It put in the right order all ten pairs that differ only in amount, and whose measured values differ by over 20%. None had interstitials or exchanged atoms, and none was of NiAl, TiN, Ru, Mo, Rh or Ir.", "doubts": ["Some of these results are doubtful; see the notes after them."], "results": {"r²SCAN": {"the residual resistivity, in µΩ·cm": 208, "the same from each cell alone, µΩ·cm": [211, 213, 201], "the same from η of 0.2 to 0.6 eV, µΩ·cm": 206, "the same for the perfect crystal, which should give zero, µΩ·cm": 6.4, "states at the Fermi level, per eV and atom": 0.37, "the perfect crystal's states there": 0.37, "energy over the perfect crystal, eV per atom": 0.377}, "PBEsol": {"the residual resistivity, in µΩ·cm": 199, "the same from each cell alone, µΩ·cm": [202, 201, 192], "the same from η of 0.2 to 0.6 eV, µΩ·cm": 197, "the same for the perfect crystal, which should give zero, µΩ·cm": 7.4, "states at the Fermi level, per eV and atom": 0.41, "the perfect crystal's states there": 0.4, "energy over the perfect crystal, eV per atom": 0.379}, "LDA": {"the residual resistivity, in µΩ·cm": 198, "the same from each cell alone, µΩ·cm": [202, 200, 192], "the same from η of 0.2 to 0.6 eV, µΩ·cm": 197, "the same for the perfect crystal, which should give zero, µΩ·cm": 7.4, "states at the Fermi level, per eV and atom": 0.41, "the perfect crystal's states there": 0.4, "energy over the perfect crystal, eV per atom": 0.378}}, "the methods' range, as % of their mean": 5, "each element's rough share of the states at the Fermi level within the atoms' spheres, in r²SCAN, %": {"Nb": 79, "Si": 21}, "the relaxed cells, in PBEsol": {"density, g/cm³": 5.4, "the perfect crystal's density, g/cm³": 5.71, "swelling over the perfect crystal with as many sites, % by volume (unsure by 0.5 points or more)": 5.8, "the largest principal strain of any cell against the perfect crystal, at equal volumes, % (unsure by up to 2 points)": 2.9, "rms move of the atoms from their sites, Å": 0.57, "shortest and typical distance from an atom of the first element to the nearest of the second, Å": {"Nb–Nb": [2.65, 2.93], "Nb–Si": [2.39, 2.57], "Si–Si": [2.25, 2.47]}}, "the first cell": {"vectors, Å": [[-12.172, 4.339, 0.059], [2.404, 4.065, -13.458], [-7.147, -12.659, -6.865]], "atoms, Å": [["Si", -9.66, -1.42, -17.03], ["Si", -13.37, -0.7, -14.87], ["Si", -13.24, -5.08, -5.83], ["Si", -12.19, -2.93, -16.92], ["Si", -7.96, -3.98, -14.78], ["Si", -13.25, -7.69, -5.73], ["Si", -7.28, -7.52, -10.18], ["Si", -7.35, -4.96, -10.3], ["Si", -8.56, -4.97, -12.45], ["Si", -9.77, -6.7, -10.32], ["Si", -6.3, -8.07, -7.98], ["Si", -8.55, -7.86, -12.31], ["Si", -5.06, -3.64, -17.03], ["Si", -7.2, -5.31, -3.69], ["Si", -8.33, -0.9, -14.76], ["Si", -8.56, -4.87, -6.0], ["Si", -7.45, -2.82, -16.88], ["Si", -3.66, -3.53, -14.86], ["Si", -8.63, -7.8, -5.78], ["Si", -13.64, -0.29, -7.99], ["Si", -11.03, -0.79, -12.38], ["Si", -11.93, -2.46, -10.47], ["Si", -8.8, -3.02, -8.17], ["Si", -11.12, -3.57, -12.62], ["Si", -13.57, -2.51, -5.83], ["Si", -8.35, 2.86, -14.5], ["Si", -9.65, -1.48, -3.37], ["Si", -11.56, 3.54, -14.58], ["Si", -10.85, -0.43, -5.5], ["Si", -6.04, 0.41, -14.79], ["Si", -11.09, -3.31, -5.42], ["Si", -15.73, -3.14, -7.98], ["Si", -14.44, -4.65, -10.23], ["Si", -6.47, -4.82, -8.04], ["Si", -4.5, -4.6, -12.9], ["Si", -4.91, -6.2, -9.58], ["Si", -13.3, -3.65, -8.09], ["Si", -15.8, -2.66, -11.98], ["Si", -13.86, -1.65, -3.42], ["Si", -3.62, -1.0, -15.1], ["Si", -4.12, -6.54, -4.27], ["Si", -11.33, 0.51, -14.67], ["Si", -16.1, -3.79, -5.79], ["Si", -4.78, -1.31, -10.27], ["Si", -8.1, -0.71, -7.92], ["Si", -3.33, -3.06, -8.63], ["Si", -6.04, -2.71, -12.34], ["Si", -4.13, 1.88, -14.67], ["Si", -4.66, -1.75, -2.89], ["Si", -6.07, 3.48, -14.2], ["Si", -7.14, -2.84, -3.61], ["Si", -6.27, -3.66, -5.85], ["Si", -10.03, 1.9, -13.1], ["Si", -9.18, 2.44, -7.72], ["Si", -7.32, 0.6, -9.95], ["Si", -7.25, 3.01, -9.43], ["Si", -11.17, 3.92, -7.72], ["Si", -8.56, 3.61, -12.02], ["Si", -9.74, 1.73, -10.15], ["Si", -5.99, 0.6, -7.56], ["Si", -8.59, 0.25, -12.17], ["Si", -7.33, 2.83, -3.2], ["Si", -11.27, 3.63, -0.97], ["Si", -8.56, 3.18, -5.44], ["Si", -5.79, 0.73, -0.91], ["Si", -7.73, 0.22, -5.66], ["Si", -11.92, 2.76, -10.32], ["Si", -3.69, -0.85, -7.46], ["Si", -1.16, -0.43, -12.04], ["Si", -2.43, -4.18, -11.47], ["Si", -11.12, 0.69, -7.81], ["Si", -3.63, -2.86, -5.95], ["Si", -12.11, 2.82, -3.23], ["Si", -3.37, -0.93, -1.02], ["Si", -1.42, -1.55, -5.36], ["Si", -2.34, -3.02, -3.29], ["Si", -10.67, 1.19, -1.24], ["Si", -6.42, 2.53, -11.94], ["Si", -3.7, 1.75, -8.48], ["Si", -2.44, -0.97, -10.08], ["Si", -2.15, 3.02, -10.0], ["Si", -5.41, 3.43, -7.47], ["Si", -3.36, 3.47, -12.11], ["Si", -4.71, 1.41, -10.58], ["Si", -1.55, 0.39, -7.26], ["Si", -3.43, 0.88, -12.57], ["Si", -11.28, -9.98, -8.02], ["Si", -9.73, -10.16, -10.07], ["Si", -13.46, -8.95, -7.91], ["Si", -3.71, 3.23, -5.64], ["Si", -4.79, 1.07, -3.27], ["Si", -1.41, 0.54, -1.18], ["Si", -3.56, 0.81, -5.53], ["Si", -13.44, -6.49, -14.0], ["Si", -15.48, -5.02, -14.56], ["Si", -7.08, 5.74, -9.9], ["Si", -6.03, 4.98, -12.1], ["Si", -16.56, -6.34, -11.72], ["Si", -11.58, -8.38, -10.48], ["Si", -12.02, -5.4, -10.12], ["Si", -15.9, -5.67, -8.31], ["Si", -13.42, -4.67, -12.4], ["Si", -14.63, -7.35, -10.18], ["Si", -11.02, -7.52, -8.15], ["Si", -13.35, -7.99, -12.05], ["Si", -9.75, 7.07, -9.84], ["Si", -0.86, 2.66, -7.9], ["Si", -8.44, 5.01, -7.25], ["Si", -10.83, 5.61, -11.69], ["Si", -8.45, -9.2, -8.28], ["Si", -6.28, -9.07, -12.21], ["Si", -0.08, 1.18, -3.31], ["Si", -15.87, -8.06, -7.71], ["Si", -11.33, 4.79, -5.41], ["Si", -8.52, -10.2, -6.04], ["Si", -15.23, -2.37, -14.75], ["Si", -6.07, -9.33, -5.82], ["Si", -4.78, -6.81, -17.34], ["Si", -13.01, -3.64, -14.77], ["Si", -15.28, -3.78, -19.28], ["Si", -7.68, -6.77, -14.37], ["Si", -7.46, -5.72, -16.95], ["Si", -9.83, -5.57, -14.54], ["Si", -8.52, -5.02, -19.07], ["Si", -9.56, -7.02, -16.9], ["Si", -5.35, -7.93, -14.23], ["Nb", -15.69, -6.28, -5.76], ["Nb", -10.88, -2.02, -14.79], ["Nb", -9.67, -4.22, -16.87], ["Nb", -11.17, -6.28, -12.44], ["Nb", -8.5, -6.48, -8.12], ["Nb", -10.85, -4.75, -7.79], ["Nb", -10.89, -6.45, -5.69], ["Nb", -5.99, -2.19, -14.85], ["Nb", -13.4, -2.05, -12.71], ["Nb", -11.44, -1.93, -7.64], ["Nb", -9.8, -4.01, -10.33], ["Nb", -9.73, -0.85, -9.95], ["Nb", -9.53, -4.21, -3.62], ["Nb", -9.32, 1.09, -16.03], ["Nb", -6.18, -6.4, -12.2], ["Nb", -14.42, -1.95, -9.76], ["Nb", -6.28, -6.6, -5.76], ["Nb", -1.36, -2.44, -15.29], ["Nb", -12.03, -0.12, -17.19], ["Nb", -4.07, -5.07, -7.15], ["Nb", -8.68, -2.29, -12.69], ["Nb", -5.86, -2.21, -7.91], ["Nb", -4.89, -3.94, -10.36], ["Nb", -6.01, -0.06, -12.18], ["Nb", -7.33, -2.15, -10.21], ["Nb", -8.51, -2.16, -5.73], ["Nb", -4.79, -4.19, -3.91], ["Nb", -5.29, -1.06, -5.25], ["Nb", -1.66, 0.53, -14.46], ["Nb", -11.09, 2.19, -5.66], ["Nb", -8.26, 2.0, -0.96], ["Nb", -7.09, -0.27, -2.93], ["Nb", -9.34, 1.18, -3.77], ["Nb", -3.42, -1.95, -12.65], ["Nb", -1.12, -1.98, -8.02], ["Nb", -12.22, 0.19, -10.19], ["Nb", -12.68, 1.47, -12.69], ["Nb", -10.88, 6.05, -14.44], ["Nb", -11.99, 0.06, -3.08], ["Nb", -13.64, 0.07, -5.47], ["Nb", -6.07, 2.03, -5.3], ["Nb", -2.46, -0.24, -3.39], ["Nb", -8.38, 6.23, -12.19], ["Nb", -4.85, 3.96, -10.01], ["Nb", -11.93, -5.82, -15.95], ["Nb", -13.0, -5.01, -18.59], ["Nb", -9.9, -8.32, -14.59], ["Nb", -13.36, -6.29, -8.07], ["Nb", -1.02, 2.19, -12.11], ["Nb", -10.6, 6.47, -7.38], ["Nb", -9.5, 4.34, -9.68], ["Nb", -5.57, -8.66, -19.03], ["Nb", -0.45, 0.79, -9.7], ["Nb", -1.29, 2.11, -5.44], ["Nb", -6.22, -10.75, -7.9], ["Nb", -9.82, 4.16, -3.23], ["Nb", -4.85, -8.55, -10.08], ["Nb", -14.7, -4.0, -16.81], ["Nb", -2.87, -5.02, -16.91], ["Nb", -5.54, -5.49, -15.2], ["Nb", -10.8, -6.42, -19.05], ["Nb", -7.03, -8.32, -16.49], ["Nb", -1.18, 5.05, -12.7]]}, "notes_on_the_results": {"doubts": ["In the relaxation up to 33% of a cell's atoms on sites moved by over 0.6 Å, so the lattice has partly rebuilt itself, and the name says only how it began.", "A relaxation stopped early, with forces of up to 0.13 eV/Å and pressures of up to 0.1 GPa."]}, "run_times": ["relaxations with the learned potential PET-MAD, and not DFT, 4 runs (189 atoms): 27 to 223 s each on 4 vCPUs (AMD EPYC, Intel Xeon).", "PBEsol relaxation, in VASP, 12 runs (189 atoms): 319 to 5,062 s each on 32 vCPUs (AMD EPYC, Intel Xeon).", "r²SCAN single point with optical matrix elements, in VASP, 6 runs (189 atoms): 1,211 to 2,911 s each on 32 vCPUs (AMD EPYC, Intel Xeon).", "PBEsol single point with optical matrix elements, in VASP, 6 runs (189 atoms): 1,064 to 2,916 s each on 32 vCPUs (AMD EPYC).", "LDA single point with optical matrix elements, in VASP, 6 runs (189 atoms): 868 to 2,060 s each on 32 vCPUs (AMD EPYC, Intel Xeon)."]}